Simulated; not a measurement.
{"fragment": "Ni(cyclo[CCHCHCHCH])(NO)", "formula": "NiC5H4NO", "face": "NiAl(110)", "about": "Part of a network of reactions for the thermal atomic layer deposition of NiAl on itself. The slab was cut from the crystal at rev-vdW-DF2's lattice (a = 2.881 Å), and is 6.2 Å thick, with its lowest 50% of atoms held and Al and Ni outermost. In rev-vdW-DF2 it had the lowest surface energy of 8 endings of 5 low-index faces that aren't polar, each in its smallest cell, at chemical potentials midway between those of the film's equilibria with its two neighbouring solids. In rev-vdW-DF2's tests of this slab with Cl, CO and an adatom, a finer k-mesh than the energies' moved an energy of adsorption by up to 0.02 eV (1.2%), a wider cell (where the site was the same) by 0.01 eV (1.1%), and more held layers by 0.04 eV (2.9%), where the percentages are of those energies' mean size.", "method": "Plane-wave PAW DFT. rev-vdW-DF2 made the structures and vibrations, from starts that learned potentials proposed, and r²SCAN+rVV10, optB88-vdW and RPBE are single points on those structures. optB88-vdW is close kin to rev-vdW-DF2, so their agreement shows little, and RPBE has no dispersion, so it binds large fragments too weakly. A star marks what is adsorbed. Each fragment is alone in its cell on a clean face, where a film that grows is crowded and rough. Energies are electronic, with no zero-point energy unless they say so. The slab is Al32Ni32, with its lowest 32 atoms held, in a cell of 0.94 nm² by 25 Å, with a dipole correction. Its k-mesh is 2×2 shifted for structures and 3×3 for energies, which are extrapolated from a Gaussian smearing of 0.2 eV. Each energy had a search for lower electronic states. rev-vdW-DF2's also tested for a magnet, and the other methods have spin only where it found one. Free molecules and solids were relaxed in rev-vdW-DF2 too, in cells and meshes of their own, and each method has one cutoff for them and the slab. Atoms count as bonded within 1.22 times the sum of their covalent radii plus 0.1 Å, and hollows of different stacking aren't told apart. Wavenumbers are with the slab held still, so by the reduced mass the stretch of a bond to one of its atoms is too low, by up to about half where that atom is much the lighter.", "search": "The learned potential PET-MAD relaxed 112 starts, which were made by docking it at random sites. It then tried 96 changes to the lowest. Another learned potential relaxed 144 more starts. DFT relaxed 5 of the proposed structures.", "known_errors": ["Against 9 binding energies of H, O and small molecules on Ru, Rh and Ir, derived from measurements, the mean absolute error was 0.33 eV (29% of the mean size) in rev-vdW-DF2, 0.49 (43%) in r²SCAN+rVV10, 0.33 (29%) in optB88-vdW and 0.29 (25%) in RPBE. In rev-vdW-DF2, all of them were too strong. RPBE's error is mostly that of NH₃ and two alkanes, which it binds too weakly or not at all. In rev-vdW-DF2, 7 differences between them of over 0.2 eV (0.61 on average) were 25% off, and 100% had the right sign. So rev-vdW-DF2 missed our pass mark (0.2 eV and 25%, with differences under 50% off and 85% right in sign). Trends between faces are barely tested. No measured case had a halogen, a precursor or a large ligand, or was on Mo or a compound.", "In all 26 whole reactions that were checked against tabulated enthalpies (of metal halides, carbonyls and RuO₄), all four methods put the way from the gaseous precursor to the film too far uphill, by a mean 1.6 to 1.9 eV a molecule (47% to 57% of the mean size). Their spread doesn't show this error, and how it's shared among the steps is unknown.", "A random 75 early fragments were searched again, about three times as hard and from another seed. In rev-vdW-DF2 that found a state over 0.1 eV lower (3% of a mean formation energy) in 6 of them, by at most 0.8 eV. The larger ones among them had had about 50 to 65 starts on PET-MAD, where later ones have 112."], "first_starts_that_became_something_else_on_PET-MAD": {"Ni(cyclo[CCHCHCHCH])N* + O*": 3, "Ni(cyclo[C(NO)CHCHCHCH])*": 2, "Ni(cyclo[CCHCHNCHCH])* + O*": 1}, "formation_energy_eV": {"reaction": "Ni(solid) + 5 CH4(g) + NH3(g) + H2O(g) → Ni(cyclo[CCHCHCHCH])(NO)* + 10.5 H2(g)", "rev-vdW-DF2": 8.06, "r²SCAN+rVV10": 8.98, "optB88-vdW": 7.86, "RPBE": 10.09, "range": "2.23 eV, 25% of their mean size (1.12 eV without RPBE)", "signs": "agree"}, "in_rev-vdW-DF2": {"bonded": "Ni to 1 Al and 2 Ni; C to 1 Al; N to 2 Al and 1 Ni; O to 1 Al", "bonds_to_the_slab_Å": {"Ni1–Ni(s)": [2.44, 2.5], "Ni1–Al(s)": [2.5], "C2–Al(s)": [2.05], "N11–Ni(s)": [1.88], "N11–Al(s)": [1.9, 2.42], "O12–Al(s)": [1.85]}, "own_bonds_Å": {"Ni1–C2": 2.15, "Ni1–C3": 2.12, "C2–C3": 1.44, "Ni1–C5": 2.11, "C3–C5": 1.43, "Ni1–C7": 2.15, "C5–C7": 1.43, "Ni1–C9": 2.12, "C2–C9": 1.47, "C7–C9": 1.42, "Ni1–N11": 1.86, "N11–O12": 1.41}, "bader_charge_e": -2.33, "bader_charges_e": {"Ni1": 0.25, "C2": -0.66, "C3": -0.1, "C5": -0.1, "C7": -0.09, "C9": -0.17, "N11": -0.84, "O12": -0.85}, "work_function_eV": {"clean": 4.89, "with_it": 4.46}, "d_band_centre_of_the_bonded_atoms_when_clean_eV": -1.53, "largest_move_of_a_slab_atom_Å": 0.33, "poses_and_their_eV_above_it_on_the_structures_mesh": [["Ni to 1 Al and 2 Ni; C to 1 Al; N to 2 Al and 1 Ni; O to 1 Al", 0.0], ["Ni to 2 Al and 1 Ni; C to 1 Ni; N to 1 Al and 1 Ni; O to 1 Al", 0.16], ["Ni to 1 Al and 1 Ni; C to 1 Al; N to 1 Al and 1 Ni; O to 1 Al and 1 Ni", 0.26], ["Ni to 1 Al and 1 Ni; C to 1 Ni; N to 1 Al and 1 Ni; O to 1 Al and 1 Ni", 0.38], ["Ni to 2 Al and 1 Ni; C to 1 Ni; N to 1 Al and 2 Ni; O to 1 Al", 0.48]], "structure_Å": "Ni1 0.00 0.00 1.75; C2 -0.17 -2.12 2.03; C3 -1.23 -1.43 2.73; H4 -2.29 -1.58 2.55; C5 -0.67 -0.52 3.68; H6 -1.24 0.14 4.33; C7 0.75 -0.66 3.65; H8 1.46 -0.13 4.29; C9 1.06 -1.61 2.65; H10 2.06 -1.97 2.42; N11 -0.57 1.68 1.22; O12 -0.31 2.94 1.82; Al(s) 1.48 -0.94 -0.03; Ni(s) 0.65 1.35 -0.17; Ni(s) -1.17 -0.96 -0.24; Al(s) -0.26 -3.26 0.33; Al(s) -2.04 1.46 0.04; Al(s) -0.25 3.87 0.22"}, "run_times": ["a search for a fragment's poses with the learned potential PET-MAD (76 atoms): 702 s on 16 vCPUs (AMD EPYC).", "relaxations with a learned potential, and not DFT (76 atoms): 37 s on one shared H100.", "rev-vdW-DF2 relaxation of a slab, 6 runs (64 to 76 atoms): 23 to 304 s each on 16 vCPUs (AMD EPYC).", "rev-vdW-DF2 single point on a slab, with a search for lower electronic states, 3 runs (64 to 76 atoms): 12 to 280 s each on 16 vCPUs (AMD EPYC).", "r²SCAN+rVV10 single point on a slab, with a search for lower electronic states, 2 runs (64 to 76 atoms): 68 to 241 s each on 16 vCPUs (AMD EPYC).", "optB88-vdW single point on a slab, with a search for lower electronic states, 2 runs (64 to 76 atoms): 25 to 52 s each on 16 vCPUs (AMD EPYC).", "RPBE single point on a slab, with a search for lower electronic states, 2 runs (64 to 76 atoms): 17 to 44 s each on 16 vCPUs (AMD EPYC).", "rev-vdW-DF2 force constants of an adsorbate by finite differences in the DFT code, 2 runs (76 atoms): 506 to 530 s each on 16 vCPUs (AMD EPYC)."]}